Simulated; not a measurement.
{"formula": "K2LiScF6", "space_group": "Fm-3m", "property": "effective masses", "method": {"name": "r²SCAN without spin–orbit coupling or phonons, as the bare bands' conductivity masses, averaged over each edge's carriers at 300 K", "program": "The DFT code and BoltzTraP2 26.3.1"}, "notes": ["The distance to the next band is the least at one k-point, among the states within 0.1 eV of the edge.", "The remaining notes are on the crystal's structure and ground state.", "The gap of a halide in r²SCAN is typically 25 to 35% too narrow, by our tests."], "caution": "Some of these results are doubtful; see the notes after them.", "values": {"electron_mass_mₑ": 15, "electron_density_of_states_mass_mₑ": 23, "effective_density_of_conduction_states_at_300_K_per_cm3": 2.8e+21, "conduction_bottom_at": "Γ", "distance_to_the_next_conduction_band_eV": 0.0, "hole_mass_mₑ": 4.1, "hole_density_of_states_mass_mₑ": 15, "effective_density_of_valence_states_at_300_K_per_cm3": 1.5e+21, "valence_top_at": "Γ", "distance_to_the_next_valence_band_eV": 0.0}, "structure": {"cell": {"a": 8.115}, "sites": [["K", "8c", 0.25, 0.25, 0.25], ["Li", "4a", 0, 0, 0], ["Sc", "4b", 0.5, 0.5, 0.5], ["F", "24e", 0.2523, 0, 0]], "relaxed_in": "r²SCAN", "starting_structure": "a calculated one from the Materials Project"}, "ground_state": {"method": "r²SCAN", "program": "dft", "energy_above_hull_meV_per_atom": 0, "magnetic_order": "none"}, "notes_on_the_results": {"notes": ["Three bands meet at the conduction bottom, to within 5 meV.", "Three bands meet at the valence top, to within 5 meV."], "on_the_method": {"known_error": "We have no test on bands as narrow as its electrons' and holes', whose masses depend strongly on the functional, and whose real carriers often hop as small polarons."}}, "run_times": {"this_property": ["r²SCAN single point with band energies, 3 runs (10 atoms, 4×4×4 k-mesh): from 4 s (bands at 20 k-points) to 9 s (bands at 112 k-points) on 4 vCPUs (AMD EPYC), summing to 19 s.", "r²SCAN single point with band energies, 2 runs (10 atoms, 4×4×4 k-mesh, bands at 320 k-points): 6 to 7 s each on 16 vCPUs (AMD EPYC).", "BoltzTraP2, band interpolation and Boltzmann transport (10 atoms, 9 bands, 169 irreducible k-points): 6 s on 4 vCPUs (AMD EPYC).", "Together these used 5.1 vCPU-minutes."]}}